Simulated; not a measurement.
{"formula": "HfZrNiAs", "space_group": "P2_1/m", "property": "optical response and colour of a metal", "method": {"name": "r²SCAN", "program": "dft", "known_error": "In our tests on 21 metals, its reflectance near 633 nm missed the measured one by 4 percentage points in the median, but by 19 to 28 in copper, TiN and AuAl₂, and in an earlier test by 38 in VN."}, "notes": ["The spectrum is that of independent particles, without local fields or spin–orbit coupling. The free electrons' damping isn't calculated, but taken as 0.1 eV. The transitions between bands are smeared by 0.1 eV, and their lifetimes, which would smooth peaks and dips, are left out.", "A reflectance is a flat surface's at normal incidence, and the colour is that of its mirror reflection in daylight. They and ε are means over polarisations. The film is free-standing and has that mean ε, and the sunlight is AM1.5G. The sphere is far smaller than the wavelength, and a value for a range is a mean over photon energy.", "The lowest plasmon is taken as the first energy at which ε₁ rises through zero with an ε₂ under 2, or under 5 if that zero is sharp. The strongest peak of energy loss can lie far higher. Over 8 eV ε₁ often grazes zero, so the plasmon can be many eV wide, and another zero could have counted. Its energy hasn't been tested against measurement."], "structure": {"cell": {"a": 5.278, "b": 3.683, "c": 7.578, "beta": 109.61}, "sites": [["Hf", "2e", 0.2298, 0.25, 0.4336], ["Zr", "2e", 0.7077, 0.25, 0.9217], ["Ni", "2e", 0.6396, 0.25, 0.3017], ["As", "2e", 0.1371, 0.25, 0.7889]], "relaxed_in": "r²SCAN", "starting_structure": "a calculated one from the Open Quantum Materials Database"}, "values": {"unscreened_plasma_energy_of_free_electrons_eV": 2.9, "least_unscreened_plasma_energy_over_polarisations_eV": 1.83, "polarisation_of_plasmon_and_onset": "in the direction in which the crystal conducts best", "lowest_plasmon_eV": 18.06, "interband_onset_eV": null, "reflectance_percent": {"450 nm": 42, "550 nm": 41, "633 nm": 46, "650 nm": 47}, "permittivity_at_633_nm": {"ε1": 2.9, "ε2": 15}, "interband_ε2": {"0.5 eV": 58, "0.75 eV": 48, "1 eV": 31, "1.25 eV": 20, "1.5 eV": 16, "2 eV": 15, "3 eV": 13, "5 eV": 12}, "colour_CIELAB": {"L*": 71, "a*": 4, "b*": 1, "C*": 4}, "sunlight_absorbed_by_an_opaque_piece_percent": 49, "daylight_through_a_10_nm_film_percent": 33, "width_of_hyperbolic_range_eV": 0.0, "absorption_of_a_small_sphere_in_water_um2_per_um3": {"400 to 700 nm": 14, "700 to 1350 nm": 6.7}, "mean_interband_ε2_from_800_to_2500_nm": 33}, "ground_state": {"method": "r²SCAN", "program": "dft", "energy_above_hull_meV_per_atom": 3, "magnetic_order": "none"}, "notes_on_the_results": {"notes": ["The free electrons' plasma energy is 2.90 eV (4.0 along b, 2.4 nearly perpendicular to the bc plane and 1.8 at 4° from c). The plasmon is given for light polarised in the direction in which the crystal conducts best. That polarisation's ε₁ first rises through zero at 1.36 eV, but with an ε₂ of 14 that is too damped to count as a plasmon. The lowest zero that is sharp, or has little loss, is the plasmon at 18.06 eV.", "For light polarised in the direction in which the crystal conducts best, the ε₂ of the transitions between bands is already over 1 at 0.3 eV, the lowest energy that is looked at, so no onset is given. A clear window, in which it stays under 1 just above the plasmon, is looked for only where the plasmon lies under 5 eV.", "At 633 nm, depending on the polarisation, the reflectance runs from 44 to 48%, a contrast of 4 points.", "The absorption of a small sphere of it in water has no strong, clear peak between 0.5 and 5 eV, but rises to 39 μm² per μm³ by 5 eV. The sphere's plasmon needs ε₁ near −3.5 and a small ε₂.", "From 5.17 eV to 6.60 eV, ε₁ is negative for one polarisation and positive for another, and that is the widest of several such stretches. But to count as hyperbolic it has to be larger in size than ε₂ in both, and no such range is 0.05 eV wide. Within that stretch it comes nearest at 6.05 eV, where ε is −1.8 + 10i along b and 1.7 + 9.8i at 5° from a."]}, "run_times": {"this_property": ["r²SCAN single point with independent-particle optics (8 atoms, 420 k-points, 210-point k-mesh for the optics, 144 bands, k·p interpolation between the k-points): 2.2 min on 4 vCPUs (AMD EPYC)."]}}